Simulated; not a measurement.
{"formula": "BaFeRhO6", "space_group": "P312", "property": "magnetic ground state among collinear orders", "method": {"name": "r²SCAN+U (U = 2.5 eV on Fe)", "program": "dft", "known_error": "On oxides and halides with a U in our tests, it told rightly whether a magnet has a net moment or is an antiferromagnet in 158 of 184, missed measured ordered moments by 0.3 μB on average, and gave an order to 10 of 11 that really have none. Its competing phases and elements may have used any of our builds. Put on one zero, their energies agreed within 0.13 meV per atom in nine of ten, but about one magnetic run in fifty ended in another state."}, "notes": ["The moments are spins alone, and a site's is that within a sphere whose radius is about 0.4 of its atom's shortest bond. That holds only a third to three quarters of a 4d or 5d ion's spin."], "caution": "Some of these results are doubtful; see the notes after them.", "structure": {"cell": {"a": 5.095, "c": 5.671}, "sites": [["Ba", "1a", 0, 0, 0], ["Fe", "1d", "1/3", "2/3", 0.5], ["Rh", "1f", "2/3", "1/3", 0.5], ["O", "6l", 0.0119, 0.3965, 0.6872]], "relaxed_in": "r²SCAN+U (U = 2.5 eV on Fe)", "starting_structure": "a calculated one from the Alexandria database"}, "values": {"magnetic_order": "antiferromagnetic", "kind_of_order_is_decided_in_this_method": true, "net_moment_μB_per_formula_unit": 0.0, "site_moments_μB": {"Fe": [2.72, -2.72], "Rh": [0.89, -0.89], "O": [0.13, -0.13]}, "list_of_orders": [{"order": "the ground state's order (spins opposed in none of the Fe–Fe pairs at 5.10 Å and all at 5.67 Å)", "energy_meV_per_magnetic_atom": -139}, {"order": "another order", "energy_meV_per_magnetic_atom": -137}, {"order": "spins opposed in 2/3 of the Fe–Fe pairs at 5.10 Å and all at 5.67 Å", "energy_meV_per_magnetic_atom": -95}, {"order": "spins opposed in 2/3 of the Fe–Fe pairs at 5.10 Å and none at 5.67 Å", "energy_meV_per_magnetic_atom": -45}, {"order": "parallel spins", "energy_meV_per_magnetic_atom": 0}]}, "ground_state": {"method": "r²SCAN+U", "program": "dft", "energy_above_hull_meV_per_atom": 84}, "notes_on_the_results": {"notes": ["By their coarse meshes of k-points, the list's energies can be several meV off.", "The crystal's relaxation began in space group C2 with 9 atoms in the primitive cell, and ended within 0.03 Å of the higher symmetry of space group P312.", "Spins are opposed in all of the Fe–Rh pairs at 2.94 Å.", "This is the lowest state found from 20 collinear starts. The list's distances and energies, per Fe or Rh atom, are from rougher runs with fewer k-points, on one structure close to the final one. With the two compared states relaxed and with the full k-points, this state lies 108 meV per Fe or Rh atom below parallel spins. Started afresh on this state's own structure, with no atom moved, parallel spins lie 139 meV per Fe or Rh atom above it. The list leaves out further states, from −3.4 up.", "The crystal has moments on Rh, which has no U, and in our tests on such compounds the gap in r²SCAN+U was typically a third of HSE06's.", "The ground state leaves out spin–orbit coupling, which is strong on Rh, and can change or remove the moments, and with them the order and any gap."]}}